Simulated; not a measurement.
{"formula": "MoRu2", "space_group": "C2/m", "property": "relaxed structure and formation energy", "method": {"name": "r²SCAN", "program": "dft", "known_error": "On alloys and other crystals with few anions or none in our tests, it missed measured formation enthalpies by 0.05 eV per atom and volumes by 1.5% on average. Its competing phases and elements may have used any of our builds. Put on one zero, their energies agreed within 0.13 meV per atom in nine of ten, but about one magnetic run in fifty ended in another state."}, "notes": ["A learned potential took the relaxation's first steps, and DFT finished it. No distortion of lower symmetry was looked for, except any that an order of spins or orbitals brings, so the crystal may be unstable against one.", "The hull is built from a list of measured and predicted phases of these elements, in the same method. Most of those were relaxed by a learned potential and then loosely by DFT, which in a few left the potential's cell as it was.", "In our tests the cohesive energies of 22 transition metals missed by 0.4 eV per atom on average, and a compound carries its elements' errors in proportion.", "The states at the Fermi level are averaged over about 0.1 eV.", "A label such as Ru1 counts that element's sites, in the structure's order.", "The formation energy is relative to bcc Mo and hcp Ru."], "values": {"formation_energy_eV_per_atom": 0.008, "energy_above_hull_meV_per_atom": 53, "cohesive_energy_eV_per_atom": 6.07, "band_gap_eV": 0.0, "states_at_fermi_level_per_eV_per_atom": 0.75, "unenhanced_sommerfeld_coefficient_mJ_per_K2_per_mol_of_atoms": 1.77, "density_g_per_cm3": 11.62, "volume_Å3_per_atom": 14.2, "magnetic_order": "none", "dimensions_of_bonding": 3, "is_polar": false, "nearest_neighbours_Å": {"Ru–Ru": 2.62, "Mo–Ru": 2.63}, "neighbours": {"Mo": "9 Ru at 2.63 to 2.77 Å and 3 Mo (2 at 2.73 and 1 at 2.81 Å) [anticuboctahedron]", "Ru1": "5 Mo (1 at 2.63, 2 at 2.74 and 2 at 2.77 Å) and 7 Ru at 2.65 to 2.74 Å [anticuboctahedron]", "Ru2": "8 Ru at 2.62 to 2.79 Å and 4 Mo (2 at 2.68 and 2 at 2.75 Å) [anticuboctahedron]"}, "lowest_mixture_of_other_formulas": [{"formula": "MoRu3", "space_group": "P6_3/mmc", "share_of_atoms": 0.889, "formation_energy_eV_per_atom": -0.05, "structure_is_from": "the Materials Project"}, {"formula": "Mo", "share_of_atoms": 0.111}], "energy_above_that_mixture_meV_per_atom": 53}, "structure": {"cell": {"a": 9.966, "b": 2.728, "c": 6.459, "beta": 104.04}, "sites": [["Mo", "4i", 0.0326, 0, 0.2999], ["Ru", "4i", 0.3037, 0, 0.3636], ["Ru", "4i", 0.3572, 0, 0.975]], "relaxed_in": "r²SCAN", "before_relaxation": {"source": "a calculated one from the Alexandria database", "space_group": "C2/m", "cell": {"a": 10.029, "b": 2.761, "c": 6.501, "beta": 104.11}, "sites": [["Mo", "4i", 0.0325, 0, 0.2987], ["Ru", "4i", 0.3049, 0, 0.3652], ["Ru", "4i", 0.3573, 0, 0.975]]}}, "notes_on_the_results": {"notes": ["Another structure of this formula, one built by analogy with a form of MoFe₂, in space group P6_3/mmc, lies 229 meV per atom above the crystal.", "No lower state came from starting with parallel or opposed spins."]}, "run_times": {"relaxation_and_ground_state": ["The learned potential PET-MAD, first guess at the structure, which DFT may not use (6 atoms): 19 s on 4 vCPUs (AMD EPYC).", "r²SCAN single point, 17 runs: from 7 s (6 atoms, 432 k-points, light settings) to 37 s (12 atoms, 240 k-points, spin-polarised, light settings) on 4 vCPUs, summing to 4.4 min.", "r²SCAN relaxation (6 atoms, 480 k-points, 6 steps): 8 s on 16 vCPUs (AMD EPYC).", "r²SCAN single point with band energies (6 atoms, 540 k-points, bands at 726 k-points): 31 s on 4 vCPUs (Intel Xeon).", "Together these used 23 vCPU-minutes."]}}